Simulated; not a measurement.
{"formula": "SrCrF4", "space_group": "I4/mcm", "property": "electronic permittivity and Born charges", "method": {"name": "HSE06 perturbation theory, with the ions held, on the structure from r²SCAN+U (U = 1 eV on Cr), in its magnetic order", "program": "dft", "known_error": "In our tests of HSE06 on 15 magnetic insulators, beside four in which it gave no value or didn't finish, the electronic permittivity was typically 6% from the measured one, and no crystal's mean error was much over 10%, except in two compounds of Eu, whose values were 20 and 51% too high."}, "notes": ["The indices and the reflectance, at normal incidence, hold well below the gap and above the vibrations, and the polarisability is by Clausius and Mossotti's relation. A single permittivity is a mean over directions, and the single index and the reflectance follow from the mean electronic permittivity. The principal indices are listed lowest first, and the birefringence is their spread.", "Tensors have x along a and y in the plane of a and b, and a Born tensor is that of the atom at its site's listed position, with a row for each direction of the field.", "The structure's stability wasn't tested in HSE06.", "The remaining notes are on the crystal's structure and ground state.", "In our tests on five chlorides and bromides, the gap in r²SCAN with a U was up to 1.5 eV too narrow. We have tested no fluoride, whose gap may be several eV too narrow.", "r²SCAN+U can choose the wrong magnetic order, or give one to a crystal that really has none."], "caution": "The crystal's structure or ground state is in some doubt; see the notes after the results.", "structure": {"cell": {"a": 5.688, "c": 10.876}, "sites": [["Sr", "4a", 0, 0, 0.25], ["Cr", "4d", 0, 0.5, 0], ["F", "16l", 0.176, 0.676, 0.126]], "relaxed_in": "r²SCAN+U (U = 1 eV on Cr)", "starting_structure": "a measured one from the Crystallography Open Database"}, "values": {"electronic_permittivity": 2.24, "refractive_index": 1.5, "principal_refractive_indices": [1.494, 1.499, 1.499], "birefringence": 0.005, "reflectance_below_the_gap": 0.04, "electronic_polarisability_Å3_per_formula_unit": 6.15, "electronic_permittivity_tensor": [[2.25, 0, 0], [0, 2.25, 0], [0, 0, 2.23]], "born_charges_e": [{"site": "Sr", "mean": 2.47, "tensor": [[2.5, 0, 0], [0, 2.5, 0], [0, 0, 2.41]]}, {"site": "Cr", "mean": 2.1, "tensor": [[1.95, 0.49, 0], [0.49, 1.95, 0], [0, 0, 2.42]]}, {"site": "F", "mean": -1.14, "tensor": [[-1.11, -0.08, -0.24], [-0.08, -1.11, -0.24], [-0.25, -0.25, -1.21]]}]}, "ground_state": {"method": "r²SCAN+U", "program": "dft", "energy_above_hull_meV_per_atom": 0, "magnetic_order": "ferromagnetic", "kind_of_order_is_decided_in_this_method": false}, "notes_on_the_results": {"notes": ["The remaining notes are on the crystal's structure and ground state.", "Learned potentials relaxed some other structures of this formula and put them higher, and DFT didn't calculate them, so one may still be lower.", "The lowest calculated mixture of competing phases rests on the fitted energy of Cr, with which that metal's compounds are usually off by 0.1 eV for each of its atoms, and seldom by over 0.3. Alloys and other metal-rich compounds of Cr are left out in r²SCAN+U, and one of them might lower the mixture.", "The magnetic order is undecided, since the lowest states are too close to rank with confidence.", "The gap depends on the order: in r²SCAN+U and on the same k-points, another state, with opposed spins and no net moment, has a gap that is 0.18 eV wider."]}, "run_times": {"this_property": ["HSE06 single point (12 atoms, 16 k-points, spin-polarised): 30 s on 16 vCPUs (AMD EPYC).", "HSE06 DFPT permittivity and Born charges with their ground state (12 atoms, 16 k-points, spin-polarised): 3.1 min on 16 vCPUs (AMD EPYC).", "Together these used 58 vCPU-minutes."]}}